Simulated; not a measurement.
{"formula": "CsPtOsO6", "space_group": "Imma", "property": "magnetic ground state among collinear orders", "method": {"name": "r²SCAN", "program": "dft", "known_error": "On oxides and halides that come out as metals without a U in our tests, it told rightly whether a magnet has a net moment or is an antiferromagnet in 25 of 44, and gave moments to 32 of 38 that have no magnetic order. Its competing phases and elements may have used any of our builds. Put on one zero, their energies agreed within 0.13 meV per atom in nine of ten, but about one magnetic run in fifty ended in another state."}, "notes": ["The moments are spins alone, and a site's is that within a sphere whose radius is about 0.4 of its atom's shortest bond.", "A label such as O1 counts that element's sites, in the structure's order.", "The values with spin–orbit coupling rest on a further run, with no atom moved and the spins started along c. All the others leave it out.", "Without a U, r²SCAN can turn an insulating oxide or halide with moments into a metal.", "r²SCAN can give a metal moments that are too large, or that the real one lacks, and can choose the wrong order."], "caution": "Some of these results are doubtful; see the notes after them.", "values": {"magnetic_order": "ferromagnetic", "kind_of_order_is_decided_in_this_method": false, "net_moment_μB_per_formula_unit": 0.52, "magnetisation_T": 0.046, "site_moments_μB": {"Pt": 0.12, "Os": 0.03, "O1": 0.24}, "spin_polarisation_at_fermi_level_percent": -22, "with_spin_orbit": {"sizes_of_spin_moments_μB": {"O": {"from": 0.0, "to": 0.22}}, "net_spin_moment_μB_per_formula_unit": 0.65}, "without_it_on_the_same_k_points": {"sizes_of_spin_moments_μB": {"O": {"from": 0.0, "to": 0.23}}, "net_spin_moment_μB_per_formula_unit": 0.73}, "list_of_orders": [{"order": "parallel spins", "energy_meV_per_magnetic_atom": 0}, {"order": "spins opposed in half of the O1–O1 pairs at 4.96 Å", "energy_meV_per_magnetic_atom": 0.9}, {"order": "spins opposed in all of the O1–O1 pairs at 4.96 Å", "energy_meV_per_magnetic_atom": 1.4}, {"order": "no moments", "energy_meV_per_magnetic_atom": 26}]}, "structure": {"cell": {"a": 7.111, "b": 7.249, "c": 10.104}, "sites": [["Cs", "4e", 0, 0.25, 0.6325], ["Pt", "4c", 0.25, 0.25, 0.25], ["Os", "4a", 0, 0, 0], ["O", "4e", 0, 0.25, 0.3323], ["O", "4e", 0, 0.25, 0.9518], ["O", "16j", 0.1864, 0.0445, 0.1264]], "relaxed_in": "r²SCAN", "starting_structure": "a calculated one from the Alexandria database"}, "ground_state": {"method": "r²SCAN", "program": "dft", "energy_above_hull_meV_per_atom": 29}, "notes_on_the_results": {"notes": ["By their coarse meshes of k-points, the list's energies can be several meV off.", "The polarisation is averaged over about 0.1 eV, and is negative since it favours the minority spin.", "The magnetic order is undecided, since the lowest states are too close to rank with confidence. One of them has opposed spins and no net moment, and the values are for another.", "This is the lowest state found from ten collinear starts. The list's distances and energies, per magnetic atom, are from rougher runs with fewer k-points, on the structure relaxed from parallel spins. With the full k-points, and relaxed only where that promised a gain, the best other state lies within 0.1 meV per magnetic atom of it. The atoms that count as magnetic here are 1/6 of the O.", "Its states at the Fermi level have no value with spin–orbit coupling, since the ground state and the further runs with it and without it don't all have the same net moment, which may or may not be the coupling's doing."]}}